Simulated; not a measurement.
{"subject": "A step of wet etching: the Si–N bond of Si(NH₂)F₂–N(SiH₃)₂, attacked in water by OH⁻ with N(CH₃)₄⁺, with 3 further water molecules", "context": "The cluster is a free molecule that stands for one site of silicon nitride, with no lattice to hold it. The etchant is met in concentrated TMAH. Clusters and etchants are crossed systematically, so this needn't be a workable etch, and one step's rate isn't a film's etch rate.", "cluster_smiles": "N[Si:1](F)(F)[N:2]([SiH3])[SiH3]", "etchant_smiles": "[OH-:3].C[N+](C)(C)C", "numbered_atoms": "1 is the centre, 2 leaves it, and 3 or an atom like it attacks. Protons on N, O, S and halogens are free to move, so the names are of the starting forms.", "total_charge": 0, "method": {"search": "A learned potential (OrbMol-v2), with a correction for the solvent that we fitted to DFT, searched at random for the complexes, intermediates and saddles, with protons passing directly or by way of the other molecules. It kept only paths on which the named etchant breaks the named bond, though a water may bind the centre too, and which leave the cluster's other bonds whole. So an attack by another of the molecules, on another bond or on a capping group may be faster. Most of that search ran on a quicker network that we taught to copy the potential, which then refined the lowest. All structures are closed shells, so no path by way of radicals, or of the solid's own electrons and holes, was searched.", "structures_and_vibrations": "B3LYP-D4 in PySCF, in a C-PCM continuum of water with SMD's radii (but at least 2 Å for metals), then converged the lowest candidates, followed each saddle downhill to both its ends by relaxations in short steps, and gave the vibrations, by differences of its forces. Its basis is def2-SVP on H to F, and def2-TZVP on heavier atoms without the main groups' f functions, with diffuse functions on N, chalcogens and halogens. Every structure, vibration and energy here is from DFT or beyond. ", "energies": "Final energies are single points by PySCF, in the def2-TZVPD basis with density fitting, in SMD's continuum of water at 25 °C, with SMD18's radii for Br and I and at least 2 Å for each metal. Elements past Kr have def2's scalar-relativistic core potentials, and there is no other relativity, no spin–orbit coupling and no counterpoise correction. The second continuum is C-PCM, with 1.2 times the van der Waals radii (1.32 Å for H, and at least 2.4 Å for metals) and no surface tensions. The values in a vacuum are on the same structures. There most ions with two or more negative charges don't bind their last electrons, which only the basis holds in. CCSD(T) is a composite estimate of its basis limit in a vacuum, with ωB97M-V's solvation energy added: Hartree–Fock in quadruple zeta, MP2's correlation extrapolated from triple and quadruple zeta (both by PySCF), and Psi4's DLPNO-CCSD(T) less its local MP2 in triple zeta, with its normal cut-offs, but for a tight one on pairs and looser ones on triples. The bases are jun-cc-pV(n+d)Z for H, B to F and Al to Cl, cc-pwCVnZ for the d block, and aug-cc-pwCVnZ less its highest diffuse shell for the heavier p block, with core potentials from Cu on. The d block's outer cores and the heavier p block's d shells are correlated, and other cores are frozen. On 14 small reactions of ours, the local approximation was 0.014 eV (0.6% of their mean size) from canonical CCSD(T) on average, and at most 0.04 eV (3%), and bound every complex a little too weakly.", "charges_and_bond_orders": "Charges, Wiberg's bond orders (both in intrinsic atomic orbitals) and frontier levels are ωB97M-V's in SMD. Atoms are numbered by their lines in that point's own structure, and angles are in degrees.", "free_energies": "A free energy adds to each method's energy the zero-point and thermal terms of a rigid rotor and harmonic oscillator, with Grimme's free-rotor entropy for soft modes, at 1 mol/L. Each state is the lowest arrangement that was found for it, with no symmetry number or entropy of conformers, so values are for one bond. Changes of conformer and of hydrogen bonds, the moves of protons away from an intermediate's centre or within the reactants' and products' complexes, and a metal's uptake of water are all taken to be fast.", "barriers_and_rates": "The barrier is the largest rise in free energy along the path, from the separate reactants, their complex, or any intermediate that is reached before that rise's top. B3LYP-D4, with estimated thermal terms, judges which minima off the path are so reached. But where such a minimum seemed deep enough to raise the barrier, and its way in lay within about 30 kJ/mol of that top, ωB97M-V at 25 °C settles it for all methods. Every method's barrier is along the path that is lowest by ωB97M-V, which needn't be its own lowest. Rates are Eyring's, with no tunnelling or recrossing. The continuum is that of pure water at 25 °C at every temperature, which is a rough stand-in for a hot or concentrated bath, and its own entropy is counted in the energy. Bringing molecules together costs a gas's entropy here, so a barrier from the separate reactants probably grows too fast with temperature, by roughly 15 kJ/mol in 100 K, and these rates give no reliable activation energy."}, "known_errors": "These calculations missed their check against measurements, in every method. On 31 measured rates of molecules in water, ωB97M-V's barriers are 13 kJ/mol (17%) off on average, which is over a hundredfold in rate. It orders 49 of 53 clearly different pairs of molecules' rates rightly, but its differences are about as far off as the measured ones are large. Against 19 etch rates of Si, Ge and their compounds, each taken as one site's barrier, it's 27 kJ/mol (30%) off, and orders only 16 of 21 clear pairs rightly, so it doesn't predict selectivities. Its 22 activation energies are 30 kJ/mol (51%) too low on average. No molecule tested an oxidation, fluoride's attack on Si, or any bond of Si or Ge but Si–O, and nothing tested HfO₂, ZrO₂, a low-k film or any III–V compound but AlN. For Si–N bonds, ωB97M-V's barriers are 38 kJ/mol (40%) too low on average against six etch rates of silicon nitride, and they wrongly make it faster than silica in dilute HF. Water's own path also runs in such a bath, so a barrier above water's doesn't mean that this etchant slows the step. In our own tests, three new searches in place of the one, with an earlier and less thorough way of following them up, moved 102 barriers by 4 kJ/mol (6%) on average, 13 of them by over 10, and by at most 26. Converging and vibrating the structures again in a triple-zeta basis on every atom moved 21 smaller cases' barriers by 1.2 kJ/mol (1.4%) on average, and by at most 4. The forces leave out the grid's response. Adding it, on a finer grid, moved 34 structures' free energies by 0.3 kJ/mol on average (0.4% of a typical barrier), and by at most 3.", "separate_reactants": {"about": "The zero of every level is the cluster alone at 1 mol/L, and the etchant together with its waters at 1 mol/L, each in the continuum. That leaves out the coming together of C₄H₁₂N⁺ and OH⁻ from a dilute bath, whose free energy is +6 kJ/mol by ωB97M-V at 1 mol/L, from three waters round each.", "cluster": {"centre": "Si2", "centre's_charge": 1.95, "centre's_neighbours": [{"atoms": "Si2–N5", "group": "N(Si)(Si), which leaves", "length_ang": 1.698, "bond_order": 0.79, "charge": -1.35, "hydrogen_bonds_accepted": 0}, {"atoms": "Si2–N1", "group": "NH₂", "length_ang": 1.677, "bond_order": 0.87, "charge": -1.05, "hydrogen_bonds_accepted": 0, "angle_from_the_leaving_atom": 112}, {"atoms": "Si2–F3", "group": "F", "length_ang": 1.615, "bond_order": 0.62, "charge": -0.58, "hydrogen_bonds_accepted": 0, "angle_from_the_leaving_atom": 108}, {"atoms": "Si2–F4", "group": "F", "length_ang": 1.611, "bond_order": 0.63, "charge": -0.58, "hydrogen_bonds_accepted": 0, "angle_from_the_leaving_atom": 113}], "highest_filled_eV": -10.214, "lowest_empty_eV": 0.811}, "etchant_with_its_waters": {"molecules": "C₄H₁₂N⁺ + OH⁻ + 3 H₂O", "highest_filled_eV": -9.823}}, "mechanism": "associative: the centre takes a new group, and the bond breaks afterwards", "lowest_path_found": [{"point": "the reactants' complex", "molecules": "Si₃H₈N₂F₂ + C₄H₁₂N⁺ + OH⁻ + 3 H₂O", "free_energy_at_25_C_kJ_per_mol": {"ωB97M-V": 24.9, "PBE0-D3(BJ)": 23.7, "r²SCAN-D4": 23.8, "LC-ωPBE-D3(BJ)": 27.1, "ωB97M-V in C-PCM": 24.9}, "energy_without_thermal_terms_by_ωB97M-V_kJ_per_mol": -33.3, "centre": "Si2", "centre's_charge": 1.93, "centre's_neighbours": [{"atoms": "Si2–N5", "group": "N(Si)(Si), which leaves", "length_ang": 1.7, "bond_order": 0.8, "charge": -1.34, "hydrogen_bonds_accepted": 0}, {"atoms": "Si2–N1", "group": "NH₂", "length_ang": 1.67, "bond_order": 0.9, "charge": -1.06, "hydrogen_bonds_accepted": 0, "angle_from_the_leaving_atom": 113}, {"atoms": "Si2–F3", "group": "F", "length_ang": 1.612, "bond_order": 0.63, "charge": -0.58, "hydrogen_bonds_accepted": 0, "angle_from_the_leaving_atom": 112}, {"atoms": "Si2–F4", "group": "F", "length_ang": 1.624, "bond_order": 0.6, "charge": -0.57, "hydrogen_bonds_accepted": 1, "angle_from_the_leaving_atom": 108}]}, {"point": "saddle 1", "what": "Between the two ends of its descents, Si2–O14 forms and H43 moves from O14 to O16.", "unstable_mode_per_cm": "35i", "that_mode_mostly_changes": ["Si2–O14"], "free_energy_at_25_C_kJ_per_mol": {"ωB97M-V": 39.0, "PBE0-D3(BJ)": 41.9, "r²SCAN-D4": 38.4, "LC-ωPBE-D3(BJ)": 43.9, "ωB97M-V in C-PCM": 34.4}, "energy_without_thermal_terms_by_ωB97M-V_kJ_per_mol": -26.8, "centre": "Si2", "centre's_charge": 1.92, "centre's_neighbours": [{"atoms": "Si2–N5", "group": "N(Si)(Si), which leaves", "length_ang": 1.708, "bond_order": 0.78, "charge": -1.34, "hydrogen_bonds_accepted": 0}, {"atoms": "Si2–N1", "group": "NH₂", "length_ang": 1.686, "bond_order": 0.86, "charge": -1.04, "hydrogen_bonds_accepted": 1, "angle_from_the_leaving_atom": 122}, {"atoms": "Si2–F3", "group": "F", "length_ang": 1.613, "bond_order": 0.62, "charge": -0.57, "hydrogen_bonds_accepted": 0, "angle_from_the_leaving_atom": 111}, {"atoms": "Si2–F4", "group": "F", "length_ang": 1.625, "bond_order": 0.61, "charge": -0.59, "hydrogen_bonds_accepted": 0, "angle_from_the_leaving_atom": 104}, {"atoms": "Si2–O14", "group": "OH₂", "length_ang": 2.927, "bond_order": 0.06, "charge": -0.82, "hydrogen_bonds_accepted": 0, "angle_from_the_leaving_atom": 80}], "other_changing_bonds": [{"atoms": "O14–H43", "length_ang": 1.021, "bond_order": 0.67}, {"atoms": "O16–H43", "length_ang": 1.563, "bond_order": 0.2}], "other_imaginary_modes_counted_as_real_per_cm": ["11i"]}, {"point": "intermediate 1", "what": "an adduct", "molecules": "Si₃H₉N₂OF₂⁻ + C₄H₁₂N⁺ + 3 H₂O", "free_energy_at_25_C_kJ_per_mol": {"ωB97M-V": -57.4, "PBE0-D3(BJ)": -49.8, "r²SCAN-D4": -53.3, "LC-ωPBE-D3(BJ)": -52.5, "ωB97M-V in C-PCM": -67.8}, "energy_without_thermal_terms_by_ωB97M-V_kJ_per_mol": -140.5, "centre": "Si2", "centre's_charge": 1.85, "centre's_neighbours": [{"atoms": "Si2–N5", "group": "N(Si)(Si), which leaves", "length_ang": 1.762, "bond_order": 0.69, "charge": -1.32, "hydrogen_bonds_accepted": 0}, {"atoms": "Si2–N1", "group": "NH₂", "length_ang": 1.746, "bond_order": 0.75, "charge": -1.0, "hydrogen_bonds_accepted": 1, "angle_from_the_leaving_atom": 123}, {"atoms": "Si2–F3", "group": "F", "length_ang": 1.741, "bond_order": 0.46, "charge": -0.64, "hydrogen_bonds_accepted": 0, "angle_from_the_leaving_atom": 91}, {"atoms": "Si2–F4", "group": "F", "length_ang": 1.746, "bond_order": 0.44, "charge": -0.61, "hydrogen_bonds_accepted": 1, "angle_from_the_leaving_atom": 91}, {"atoms": "Si2–O16", "group": "OH", "length_ang": 1.692, "bond_order": 0.67, "charge": -0.87, "hydrogen_bonds_accepted": 1, "angle_from_the_leaving_atom": 117}], "imaginary_modes_counted_as_real_per_cm": ["26i"]}, {"point": "saddle 2", "what": "Between the two ends of its descents, Si2–O8 forms, H18 moves from O14 to N1 and H38 moves from O8 to O14.", "unstable_mode_per_cm": "77i", "that_mode_mostly_changes": ["Si2–O8"], "free_energy_at_25_C_kJ_per_mol": {"ωB97M-V": 7.7, "PBE0-D3(BJ)": 16.5, "r²SCAN-D4": 5.7, "LC-ωPBE-D3(BJ)": 12.7, "ωB97M-V in C-PCM": 8.7}, "energy_without_thermal_terms_by_ωB97M-V_kJ_per_mol": -72.3, "centre": "Si2", "centre's_charge": 1.87, "centre's_neighbours": [{"atoms": "Si2–N5", "group": "N(Si)(Si), which leaves", "length_ang": 1.778, "bond_order": 0.7, "charge": -1.31, "hydrogen_bonds_accepted": 0}, {"atoms": "Si2–N1", "group": "NH₃", "length_ang": 1.898, "bond_order": 0.52, "charge": -0.77, "hydrogen_bonds_accepted": 0, "angle_from_the_leaving_atom": 161}, {"atoms": "Si2–F3", "group": "F", "length_ang": 1.688, "bond_order": 0.52, "charge": -0.61, "hydrogen_bonds_accepted": 0, "angle_from_the_leaving_atom": 91}, {"atoms": "Si2–F4", "group": "F", "length_ang": 1.696, "bond_order": 0.5, "charge": -0.59, "hydrogen_bonds_accepted": 1, "angle_from_the_leaving_atom": 90}, {"atoms": "Si2–O8", "group": "OH₂", "length_ang": 2.895, "bond_order": 0.07, "charge": -0.84, "hydrogen_bonds_accepted": 0, "angle_from_the_leaving_atom": 82}, {"atoms": "Si2–O16", "group": "OH", "length_ang": 1.671, "bond_order": 0.7, "charge": -0.92, "hydrogen_bonds_accepted": 0, "angle_from_the_leaving_atom": 106}]}, {"point": "intermediate 2", "what": "an adduct", "molecules": "Si₃H₁₁N₂O₂F₂⁻ + C₄H₁₂N⁺ + 2 H₂O", "free_energy_at_25_C_kJ_per_mol": {"ωB97M-V": -58.6, "PBE0-D3(BJ)": -44.5, "r²SCAN-D4": -54.8, "LC-ωPBE-D3(BJ)": -54.3, "ωB97M-V in C-PCM": -67.0}, "energy_without_thermal_terms_by_ωB97M-V_kJ_per_mol": -148.1, "centre": "Si2", "centre's_charge": 1.84, "centre's_neighbours": [{"atoms": "Si2–N5", "group": "N(Si)(Si), which leaves", "length_ang": 1.845, "bond_order": 0.56, "charge": -1.33, "hydrogen_bonds_accepted": 0}, {"atoms": "Si2–N1", "group": "NH₃", "length_ang": 2.016, "bond_order": 0.4, "charge": -0.75, "hydrogen_bonds_accepted": 0, "angle_from_the_leaving_atom": 88}, {"atoms": "Si2–F3", "group": "F", "length_ang": 1.743, "bond_order": 0.48, "charge": -0.65, "hydrogen_bonds_accepted": 0, "angle_from_the_leaving_atom": 172}, {"atoms": "Si2–F4", "group": "F", "length_ang": 1.736, "bond_order": 0.47, "charge": -0.64, "hydrogen_bonds_accepted": 0, "angle_from_the_leaving_atom": 91}, {"atoms": "Si2–O8", "group": "OH", "length_ang": 1.756, "bond_order": 0.57, "charge": -0.88, "hydrogen_bonds_accepted": 1, "angle_from_the_leaving_atom": 96}, {"atoms": "Si2–O16", "group": "OH", "length_ang": 1.749, "bond_order": 0.56, "charge": -0.89, "hydrogen_bonds_accepted": 1, "angle_from_the_leaving_atom": 91}]}, {"point": "saddle 3", "what": "Between the two ends of its descents, H40 moves from O15 to N5.", "unstable_mode_per_cm": "750i", "that_mode_mostly_changes": ["O15–H40", "N5–H40"], "free_energy_at_25_C_kJ_per_mol": {"ωB97M-V": -9.7, "PBE0-D3(BJ)": -2.3, "r²SCAN-D4": -15.2, "LC-ωPBE-D3(BJ)": -10.9, "ωB97M-V in C-PCM": -10.2}, "energy_without_thermal_terms_by_ωB97M-V_kJ_per_mol": -86.4, "note": "By ωB97M-V, with the thermal terms, it lies under a neighbouring minimum, and so is no barrier from that side.", "centre": "Si2", "centre's_charge": 1.85, "centre's_neighbours": [{"atoms": "Si2–N5", "group": "NH(Si)(Si), which leaves", "length_ang": 2.007, "bond_order": 0.42, "charge": -1.19, "hydrogen_bonds_accepted": 0}, {"atoms": "Si2–N1", "group": "NH₃", "length_ang": 1.953, "bond_order": 0.45, "charge": -0.76, "hydrogen_bonds_accepted": 0, "angle_from_the_leaving_atom": 87}, {"atoms": "Si2–F3", "group": "F", "length_ang": 1.732, "bond_order": 0.47, "charge": -0.63, "hydrogen_bonds_accepted": 0, "angle_from_the_leaving_atom": 86}, {"atoms": "Si2–F4", "group": "F", "length_ang": 1.721, "bond_order": 0.5, "charge": -0.66, "hydrogen_bonds_accepted": 0, "angle_from_the_leaving_atom": 172}, {"atoms": "Si2–O8", "group": "OH", "length_ang": 1.732, "bond_order": 0.61, "charge": -0.93, "hydrogen_bonds_accepted": 0, "angle_from_the_leaving_atom": 91}, {"atoms": "Si2–O16", "group": "OH", "length_ang": 1.725, "bond_order": 0.6, "charge": -0.95, "hydrogen_bonds_accepted": 0, "angle_from_the_leaving_atom": 91}], "other_changing_bonds": [{"atoms": "N5–H40", "length_ang": 1.207, "bond_order": 0.52}, {"atoms": "O15–H40", "length_ang": 1.334, "bond_order": 0.33}]}, {"point": "intermediate 3", "what": "an adduct", "molecules": "Si₃H₁₂N₂O₂F₂ + C₄H₁₂N⁺ + OH⁻ + H₂O", "free_energy_at_25_C_kJ_per_mol": {"ωB97M-V": -5.0, "PBE0-D3(BJ)": 4.6, "r²SCAN-D4": -6.1, "LC-ωPBE-D3(BJ)": -4.4, "ωB97M-V in C-PCM": -5.7}, "energy_without_thermal_terms_by_ωB97M-V_kJ_per_mol": -94.4, "centre": "Si2", "centre's_charge": 1.86, "centre's_neighbours": [{"atoms": "Si2–N5", "group": "NH(Si)(Si), which leaves", "length_ang": 2.05, "bond_order": 0.38, "charge": -1.13, "hydrogen_bonds_accepted": 0}, {"atoms": "Si2–N1", "group": "NH₃", "length_ang": 1.937, "bond_order": 0.47, "charge": -0.76, "hydrogen_bonds_accepted": 0, "angle_from_the_leaving_atom": 86}, {"atoms": "Si2–F3", "group": "F", "length_ang": 1.726, "bond_order": 0.47, "charge": -0.63, "hydrogen_bonds_accepted": 0, "angle_from_the_leaving_atom": 85}, {"atoms": "Si2–F4", "group": "F", "length_ang": 1.707, "bond_order": 0.51, "charge": -0.65, "hydrogen_bonds_accepted": 0, "angle_from_the_leaving_atom": 172}, {"atoms": "Si2–O8", "group": "OH", "length_ang": 1.726, "bond_order": 0.61, "charge": -0.93, "hydrogen_bonds_accepted": 0, "angle_from_the_leaving_atom": 90}, {"atoms": "Si2–O16", "group": "OH", "length_ang": 1.729, "bond_order": 0.59, "charge": -0.9, "hydrogen_bonds_accepted": 1, "angle_from_the_leaving_atom": 91}]}, {"point": "saddle 4", "what": "Between the two ends of its descents, Si2–N5 breaks.", "unstable_mode_per_cm": "91i", "that_mode_mostly_changes": ["Si2–N5"], "free_energy_at_25_C_kJ_per_mol": {"ωB97M-V": 0.9, "PBE0-D3(BJ)": 10.5, "r²SCAN-D4": -1.6, "LC-ωPBE-D3(BJ)": 6.4, "ωB97M-V in C-PCM": -1.9}, "energy_without_thermal_terms_by_ωB97M-V_kJ_per_mol": -84.7, "centre": "Si2", "centre's_charge": 1.89, "centre's_neighbours": [{"atoms": "Si2–N5", "group": "NH(Si)(Si), which leaves", "length_ang": 2.549, "bond_order": 0.16, "charge": -1.17, "hydrogen_bonds_accepted": 0}, {"atoms": "Si2–N1", "group": "NH₃", "length_ang": 1.905, "bond_order": 0.5, "charge": -0.78, "hydrogen_bonds_accepted": 0, "angle_from_the_leaving_atom": 82}, {"atoms": "Si2–F3", "group": "F", "length_ang": 1.694, "bond_order": 0.51, "charge": -0.61, "hydrogen_bonds_accepted": 0, "angle_from_the_leaving_atom": 79}, {"atoms": "Si2–F4", "group": "F", "length_ang": 1.667, "bond_order": 0.55, "charge": -0.63, "hydrogen_bonds_accepted": 0, "angle_from_the_leaving_atom": 172}, {"atoms": "Si2–O8", "group": "OH", "length_ang": 1.701, "bond_order": 0.66, "charge": -0.91, "hydrogen_bonds_accepted": 0, "angle_from_the_leaving_atom": 85}, {"atoms": "Si2–O16", "group": "OH", "length_ang": 1.705, "bond_order": 0.64, "charge": -0.9, "hydrogen_bonds_accepted": 1, "angle_from_the_leaving_atom": 87}]}, {"point": "the products' complex", "molecules": "SiH₄NO₂F₂⁻ + C₄H₁₂N⁺ + Si₂H₇N + 2 H₂O", "free_energy_at_25_C_kJ_per_mol": {"ωB97M-V": -80.2, "PBE0-D3(BJ)": -71.6, "r²SCAN-D4": -76.3, "LC-ωPBE-D3(BJ)": -76.8, "ωB97M-V in C-PCM": -77.3}, "energy_without_thermal_terms_by_ωB97M-V_kJ_per_mol": -157.3, "centre": "Si2", "centre's_charge": 1.9, "centre's_neighbours": [{"atoms": "Si2–N5", "group": "NH(Si)(Si), which leaves", "length_ang": 3.868, "bond_order": 0, "charge": -1.18, "hydrogen_bonds_accepted": 1}, {"atoms": "Si2–N1", "group": "NH₂", "length_ang": 1.731, "bond_order": 0.76, "charge": -1.03, "hydrogen_bonds_accepted": 1}, {"atoms": "Si2–F3", "group": "F", "length_ang": 1.775, "bond_order": 0.43, "charge": -0.64, "hydrogen_bonds_accepted": 1}, {"atoms": "Si2–F4", "group": "F", "length_ang": 1.701, "bond_order": 0.48, "charge": -0.66, "hydrogen_bonds_accepted": 0}, {"atoms": "Si2–O8", "group": "OH", "length_ang": 1.69, "bond_order": 0.66, "charge": -0.88, "hydrogen_bonds_accepted": 1}, {"atoms": "Si2–O16", "group": "OH", "length_ang": 1.682, "bond_order": 0.7, "charge": -0.93, "hydrogen_bonds_accepted": 0}]}], "barrier": {"at_25_C_kJ_per_mol": {"ωB97M-V": 65.1, "PBE0-D3(BJ)": 66.4, "r²SCAN-D4": 59.0, "LC-ωPBE-D3(BJ)": 65.2, "ωB97M-V in C-PCM": 76.5}, "range_over_the_methods_kJ_per_mol": 17.5, "that_range_as_percent_of_ωB97M-V's_barrier": 27, "by_ωB97M-V_it_runs": "from intermediate 1 to saddle 2", "its_parts_by_ωB97M-V_kJ_per_mol": {"energy_in_a_vacuum": 127.6, "the_continuum": -59.4, "zero_point_energy": -3.6, "thermal_enthalpy": -1.2, "minus_T_times_entropy": 1.7}, "the_same_rise_by_the_structures'_B3LYP-D4_kJ_per_mol": 69.4}, "rates": [{"celsius": 25, "barrier_by_ωB97M-V_kJ_per_mol": 65.1, "log10_of_the_rate_per_second_with_1_mol_per_L_of_etchant_with_its_parts_together": {"ωB97M-V": 1.4, "PBE0-D3(BJ)": 1.2, "r²SCAN-D4": 2.5, "LC-ωPBE-D3(BJ)": 1.4, "ωB97M-V in C-PCM": -0.6}}, {"celsius": 80, "barrier_by_ωB97M-V_kJ_per_mol": 65.3, "log10_of_the_rate_per_second_with_1_mol_per_L_of_etchant_with_its_parts_together": {"ωB97M-V": 3.2, "PBE0-D3(BJ)": 3.0, "r²SCAN-D4": 4.1, "LC-ωPBE-D3(BJ)": 3.2, "ωB97M-V in C-PCM": 1.5}}], "another_path": {"mechanism": "associative: the centre takes a new group, and the bond breaks afterwards", "points": ["the reactants' complex", {"point": "saddle 5", "what": "Between the two ends of its descents, Si2–O16 forms.", "unstable_mode_per_cm": "42i", "that_mode_mostly_changes": ["Si2–O16"], "free_energy_at_25_C_kJ_per_mol": {"ωB97M-V": 40.5, "PBE0-D3(BJ)": 45.1, "r²SCAN-D4": 39.6, "LC-ωPBE-D3(BJ)": 47.0, "ωB97M-V in C-PCM": 36.3}, "energy_without_thermal_terms_by_ωB97M-V_kJ_per_mol": -22.1, "centre": "Si2", "centre's_charge": 1.93, "centre's_neighbours": [{"atoms": "Si2–N5", "group": "N(Si)(Si), which leaves", "length_ang": 1.709, "bond_order": 0.77, "charge": -1.34, "hydrogen_bonds_accepted": 0}, {"atoms": "Si2–N1", "group": "NH₂", "length_ang": 1.673, "bond_order": 0.89, "charge": -1.06, "hydrogen_bonds_accepted": 0, "angle_from_the_leaving_atom": 122}, {"atoms": "Si2–F3", "group": "F", "length_ang": 1.614, "bond_order": 0.62, "charge": -0.57, "hydrogen_bonds_accepted": 0, "angle_from_the_leaving_atom": 110}, {"atoms": "Si2–F4", "group": "F", "length_ang": 1.624, "bond_order": 0.6, "charge": -0.59, "hydrogen_bonds_accepted": 0, "angle_from_the_leaving_atom": 104}, {"atoms": "Si2–O16", "group": "OH₂", "length_ang": 3.049, "bond_order": 0.04, "charge": -0.82, "hydrogen_bonds_accepted": 0, "angle_from_the_leaving_atom": 78}]}, {"point": "intermediate 4", "what": "an adduct", "molecules": "Si₃H₁₀N₂OF₂ + C₄H₁₂N⁺ + OH⁻ + 2 H₂O", "free_energy_at_25_C_kJ_per_mol": {"ωB97M-V": 25.1, "PBE0-D3(BJ)": 23.5, "r²SCAN-D4": 17.5, "LC-ωPBE-D3(BJ)": 23.2, "ωB97M-V in C-PCM": 21.6}, "energy_without_thermal_terms_by_ωB97M-V_kJ_per_mol": -48.7, "centre": "Si2", "centre's_charge": 1.87, "centre's_neighbours": [{"atoms": "Si2–N5", "group": "N(Si)(Si), which leaves", "length_ang": 1.752, "bond_order": 0.69, "charge": -1.34, "hydrogen_bonds_accepted": 0}, {"atoms": "Si2–N1", "group": "NH₂", "length_ang": 1.707, "bond_order": 0.83, "charge": -1.04, "hydrogen_bonds_accepted": 0, "angle_from_the_leaving_atom": 126}, {"atoms": "Si2–F3", "group": "F", "length_ang": 1.649, "bond_order": 0.58, "charge": -0.61, "hydrogen_bonds_accepted": 0, "angle_from_the_leaving_atom": 114}, {"atoms": "Si2–F4", "group": "F", "length_ang": 1.711, "bond_order": 0.49, "charge": -0.63, "hydrogen_bonds_accepted": 0, "angle_from_the_leaving_atom": 93}, {"atoms": "Si2–O16", "group": "OH₂", "length_ang": 1.878, "bond_order": 0.41, "charge": -0.72, "hydrogen_bonds_accepted": 0, "angle_from_the_leaving_atom": 89}]}, {"point": "saddle 6", "what": "Between the two ends of its descents, H25 moves from O8 to O16 and H42 moves from O16 to O14.", "unstable_mode_per_cm": "448i", "that_mode_mostly_changes": ["O14–H42", "O16–H42"], "free_energy_at_25_C_kJ_per_mol": {"ωB97M-V": 25.8, "PBE0-D3(BJ)": 24.1, "r²SCAN-D4": 14.4, "LC-ωPBE-D3(BJ)": 25.9, "ωB97M-V in C-PCM": 15.6}, "energy_without_thermal_terms_by_ωB97M-V_kJ_per_mol": -41.3, "centre": "Si2", "centre's_charge": 1.86, "centre's_neighbours": [{"atoms": "Si2–N5", "group": "N(Si)(Si), which leaves", "length_ang": 1.756, "bond_order": 0.7, "charge": -1.33, "hydrogen_bonds_accepted": 0}, {"atoms": "Si2–N1", "group": "NH₂", "length_ang": 1.706, "bond_order": 0.83, "charge": -1.04, "hydrogen_bonds_accepted": 0, "angle_from_the_leaving_atom": 125}, {"atoms": "Si2–F3", "group": "F", "length_ang": 1.653, "bond_order": 0.57, "charge": -0.6, "hydrogen_bonds_accepted": 0, "angle_from_the_leaving_atom": 113}, {"atoms": "Si2–F4", "group": "F", "length_ang": 1.717, "bond_order": 0.48, "charge": -0.63, "hydrogen_bonds_accepted": 0, "angle_from_the_leaving_atom": 92}, {"atoms": "Si2–O8", "group": "OH₂", "length_ang": 1.849, "bond_order": 0.43, "charge": -0.73, "hydrogen_bonds_accepted": 0, "angle_from_the_leaving_atom": 91}], "other_changing_bonds": [{"atoms": "O8–H25", "length_ang": 1.058, "bond_order": 0.59}, {"atoms": "O14–H42", "length_ang": 1.329, "bond_order": 0.34}, {"atoms": "O16–H25", "length_ang": 1.443, "bond_order": 0.25}, {"atoms": "O16–H42", "length_ang": 1.126, "bond_order": 0.52}]}, "intermediate 1", "saddle 2", "intermediate 2", "saddle 3", "intermediate 3", "saddle 4", "the products' complex"], "barrier_at_25_C_kJ_per_mol": {"ωB97M-V": 65.1, "PBE0-D3(BJ)": 66.4, "r²SCAN-D4": 59.0, "LC-ωPBE-D3(BJ)": 65.2, "ωB97M-V in C-PCM": 76.5}}, "net_reaction": {"about": "That bond's reaction with the neutral reagent, between separate molecules in the continuum with no explicit water, each at 1 mol/L but for water, which is pure. Against eight measured equilibria, ωB97M-V's net reactions are 28 kJ/mol (109%) too favourable for the four in which HF replaces a borate's OH, and 6 (47%) off on average for the rest.", "smiles": "N[Si](F)(F)N([SiH3])[SiH3] + O >> N[Si](O)(F)F + [SiH3]N[SiH3]", "free_energy_at_25_C_kJ_per_mol": {"ωB97M-V": -40.7, "PBE0-D3(BJ)": -38.1, "r²SCAN-D4": -44.2, "LC-ωPBE-D3(BJ)": -35.8, "CCSD(T)": -40.6, "ωB97M-V in C-PCM": -44.8}, "energy_without_thermal_terms_by_ωB97M-V_kJ_per_mol": -18.5}, "other_saddles_or_held_points": {"about": "These are the structures' own B3LYP-D4 energies, with no thermal terms, above the reactants' complex. None is on the paths above.", "list": [{"between": ["intermediate 2", "an adduct"], "is_a_saddle": true, "energy_kJ_per_mol": -15.8, "changing_bonds_ang": ["O–H 1.23", "O–H 1.19"]}, {"between": ["the products' complex", "an adduct"], "is_a_saddle": true, "energy_kJ_per_mol": -15.6, "changing_bonds_ang": ["Si–N 2.53"]}, {"between": ["intermediate 3", "an adduct"], "is_a_saddle": true, "energy_kJ_per_mol": -1.7, "changing_bonds_ang": ["O–H 1.22", "O–H 1.21"]}, {"between": ["the products' complex", "intermediate 1"], "is_a_saddle": true, "energy_kJ_per_mol": -0.9, "changing_bonds_ang": ["Si–N 2.03", "N–H 1.20", "O–H 1.34"]}]}, "starts_in_the_search": 7545, "series": ["Si–N(SiH₃)₂, with NH₂ or F on the centre, in which what changes is the number of F groups on the centre", "Si(NH₂)F₂–N(SiH₃)₂ with each etchant"], "structures_ang": {"the separate cluster": ["N 1.735 1.471 -0.707", "Si 0.326 1.342 0.193", "F 0.452 1.795 1.737", "F -0.692 2.445 -0.391", "N -0.315 -0.230 0.157", "Si -1.493 -0.810 1.329", "Si 0.149 -1.332 -1.137", "H 2.007 2.350 -1.144", "H 2.539 0.867 -0.544", "H -1.907 0.328 2.180", "H -2.674 -1.357 0.619", "H -0.908 -1.881 2.170", "H 1.595 -1.646 -1.083", "H -0.629 -2.575 -0.913", "H -0.184 -0.768 -2.466"], "the reactants' complex": ["N -2.220 -0.990 -0.420", "Si -2.013 -0.738 1.217", "F -3.109 -1.637 1.985", "F -0.639 -1.341 1.838", "N -2.107 0.900 1.661", "Si -1.756 1.445 3.295", "Si -2.677 2.104 0.511", "O 1.118 -3.049 0.036", "C 1.263 0.616 -0.975", "N 2.275 1.178 -0.022", "C 3.417 0.217 0.116", "C 1.632 1.389 1.315", "C 2.781 2.488 -0.545", "O -0.082 -2.938 -2.301", "O -2.454 -3.756 -1.641", "O -0.790 -0.585 -3.160", "H 0.600 -2.469 0.613", "H -2.486 -1.926 -0.751", "H -1.493 0.250 4.130", "H -0.574 2.338 3.313", "H -2.918 2.188 3.838", "H -2.553 3.413 1.199", "H -1.843 2.109 -0.711", "H -4.093 1.876 0.139", "H 0.662 -2.997 -0.868", "H 0.421 1.314 -1.040", "H 0.927 -0.354 -0.594", "H 1.737 0.493 -1.955", "H 3.872 0.074 -0.872", "H 3.027 -0.733 0.497", "H 4.147 0.642 0.815", "H 1.258 0.425 1.677", "H 0.805 2.096 1.192", "H 2.383 1.794 2.004", "H 3.513 2.887 0.167", "H 1.931 3.174 -0.644", "H 3.250 2.315 -1.521", "H 0.364 -3.487 -2.962", "H -0.499 -1.517 -2.869", "H -2.346 -4.448 -0.973", "H -1.504 -3.500 -1.917", "H -1.642 -0.532 -1.128", "H -1.587 -0.727 -3.689"], "saddle 1": ["N 1.231 -0.611 -2.919", "Si 0.197 -1.250 -1.750", "F -0.895 -0.155 -1.293", "F -0.741 -2.301 -2.559", "N 0.779 -2.142 -0.414", "Si -0.187 -3.436 0.280", "Si 2.388 -1.957 0.266", "O -0.147 1.528 -4.394", "C -0.473 -0.120 2.459", "N -1.825 0.517 2.349", "C -2.762 -0.420 1.647", "C -1.715 1.791 1.566", "C -2.348 0.817 3.720", "O 1.583 0.859 -0.266", "O 1.763 3.402 -3.627", "O 2.986 1.592 -2.301", "H 1.967 0.077 -2.686", "H 1.557 -1.260 -3.636", "H 0.172 -3.554 1.714", "H 0.081 -4.736 -0.383", "H -1.625 -3.110 0.151", "H 2.377 -1.237 1.559", "H 2.876 -3.336 0.546", "H 3.308 -1.320 -0.695", "H 0.237 0.747 -3.938", "H -0.571 -1.049 3.033", "H -0.104 -0.331 1.451", "H 0.200 0.577 2.971", "H -3.747 0.057 1.585", "H -2.822 -1.349 2.226", "H -2.366 -0.618 0.646", "H -2.710 2.248 1.506", "H -1.017 2.458 2.084", "H -1.345 1.550 0.563", "H -3.336 1.284 3.622", "H -1.650 1.500 4.217", "H -2.424 -0.124 4.278", "H 0.474 2.256 -4.152", "H 0.815 1.444 -0.234", "H 2.302 2.716 -3.071", "H 1.430 4.047 -2.987", "H 3.923 1.737 -2.110", "H 2.166 1.214 -1.025"], "intermediate 1": ["N 1.754 3.068 0.269", "Si 1.221 1.453 0.667", "F 2.776 1.101 1.368", "F -0.315 1.787 -0.093", "N 0.410 1.050 2.177", "Si -1.229 1.567 2.430", "Si 1.287 0.188 3.403", "O 1.545 0.893 -3.141", "C -0.324 -2.685 -1.392", "N -1.450 -2.385 -0.447", "C -2.126 -1.114 -0.868", "C -2.438 -3.510 -0.474", "C -0.907 -2.226 0.941", "O 2.833 3.219 -2.319", "O -1.005 2.009 -2.765", "O 1.444 0.207 -0.456", "H 2.510 3.448 0.836", "H 1.028 3.772 0.151", "H -1.424 3.003 2.108", "H -2.243 0.778 1.688", "H -1.540 1.406 3.876", "H 2.298 1.006 4.122", "H 1.953 -1.029 2.875", "H 0.309 -0.273 4.425", "H 2.065 1.719 -3.002", "H -0.740 -2.804 -2.400", "H 0.382 -1.849 -1.363", "H 0.163 -3.612 -1.067", "H -1.399 -0.297 -0.815", "H -2.493 -1.239 -1.893", "H -2.959 -0.922 -0.182", "H -3.252 -3.275 0.223", "H -1.926 -4.431 -0.168", "H -2.826 -3.610 -1.494", "H -0.193 -1.396 0.943", "H -1.741 -2.010 1.619", "H -0.412 -3.161 1.230", "H 2.484 3.149 -1.383", "H 3.794 3.135 -2.234", "H -0.154 1.621 -3.070", "H -0.897 1.990 -1.795", "H 2.265 -0.283 -0.306", "H 1.473 0.541 -2.224"], "saddle 2": ["N 1.767 -1.701 0.838", "Si 1.040 -1.434 -0.895", "F 1.934 -2.799 -1.327", "F -0.233 -0.679 -0.066", "N 0.015 -1.611 -2.338", "Si 0.516 -2.696 -3.598", "Si -1.476 -0.727 -2.436", "O -0.513 -3.717 -0.024", "C 0.483 2.201 1.904", "N -0.403 2.927 0.937", "C -0.608 4.335 1.407", "C 0.243 2.940 -0.416", "C -1.728 2.230 0.852", "O 0.193 -3.267 2.417", "O -1.121 -1.010 2.720", "O 2.076 -0.169 -1.236", "H 1.813 -0.812 1.343", "H 1.214 -2.362 1.466", "H 0.414 -4.132 -3.228", "H 1.904 -2.437 -4.060", "H -0.376 -2.496 -4.770", "H -1.294 0.729 -2.215", "H -2.524 -1.208 -1.500", "H -2.025 -0.892 -3.808", "H 0.092 -4.349 -0.436", "H 1.447 2.721 1.950", "H 0.617 1.175 1.547", "H -0.001 2.201 2.888", "H -1.085 4.306 2.394", "H -1.251 4.853 0.687", "H 0.370 4.827 1.469", "H -0.424 3.457 -1.115", "H 1.201 3.467 -0.338", "H 0.403 1.904 -0.734", "H -2.365 2.781 0.150", "H -2.179 2.219 1.851", "H -1.560 1.210 0.494", "H -0.246 -3.687 0.952", "H 0.561 -3.887 3.061", "H -0.946 -0.665 1.830", "H -0.638 -1.894 2.716", "H 1.968 0.210 -2.119", "H 2.723 -2.062 0.787"], "intermediate 2": ["N 3.070 1.364 1.378", "Si 1.555 1.030 0.091", "F 0.557 1.452 1.456", "F 1.689 2.726 -0.258", "N 2.810 0.647 -1.206", "Si 3.122 1.842 -2.402", "Si 3.683 -0.831 -1.174", "O 0.149 0.900 -0.955", "C -2.755 0.873 1.728", "N -3.106 -0.506 1.251", "C -4.509 -0.838 1.659", "C -2.160 -1.496 1.861", "C -2.994 -0.559 -0.243", "O 0.092 -2.521 -0.885", "O 0.064 -0.689 -3.069", "O 1.502 -0.653 0.564", "H 3.563 0.504 1.630", "H 2.742 1.789 2.248", "H 3.940 2.997 -1.931", "H 3.900 1.233 -3.519", "H 1.891 2.403 -3.019", "H 4.318 -1.115 0.143", "H 4.809 -0.749 -2.150", "H 2.912 -2.043 -1.558", "H -0.198 1.767 -1.197", "H -3.435 1.588 1.251", "H -2.875 0.902 2.818", "H -1.714 1.082 1.453", "H -4.571 -0.803 2.753", "H -4.748 -1.844 1.294", "H -5.184 -0.099 1.214", "H -1.142 -1.243 1.547", "H -2.429 -2.498 1.507", "H -2.251 -1.437 2.952", "H -3.709 0.155 -0.668", "H -1.970 -0.290 -0.525", "H -3.229 -1.578 -0.573", "H 0.602 -1.867 -0.346", "H 0.016 -2.064 -1.747", "H 0.161 -0.049 -2.304", "H 0.934 -0.710 -3.493", "H 1.135 -0.769 1.451", "H 3.763 1.996 0.972"], "saddle 3": ["N 1.223 -1.179 -1.574", "Si 1.798 0.672 -1.817", "F 3.235 0.054 -2.560", "F 1.044 0.605 -3.362", "N 2.786 0.487 -0.080", "Si 2.903 2.013 0.806", "Si 4.322 -0.383 -0.194", "O 2.315 2.316 -1.985", "C -2.151 -1.365 -0.275", "N -3.289 -0.561 0.279", "C -3.560 -0.990 1.690", "C -4.513 -0.786 -0.557", "C -2.932 0.896 0.259", "O -0.131 0.539 2.824", "O 1.299 -1.055 1.284", "O 0.346 1.106 -0.995", "H 1.123 -1.415 -0.569", "H 1.865 -1.852 -1.997", "H 1.656 2.799 0.766", "H 3.171 1.674 2.231", "H 4.051 2.824 0.334", "H 4.111 -1.744 -0.730", "H 4.840 -0.533 1.196", "H 5.356 0.352 -0.955", "H 3.165 2.400 -2.437", "H -1.966 -1.041 -1.306", "H -2.431 -2.424 -0.251", "H -1.264 -1.187 0.341", "H -3.819 -2.055 1.686", "H -4.393 -0.394 2.081", "H -2.655 -0.818 2.284", "H -4.760 -1.854 -0.532", "H -4.295 -0.469 -1.583", "H -5.335 -0.194 -0.139", "H -3.776 1.464 0.668", "H -2.036 1.042 0.872", "H -2.737 1.191 -0.778", "H 0.430 -0.076 2.254", "H 0.509 1.048 3.341", "H 2.100 -0.226 0.613", "H 1.862 -1.627 1.825", "H 0.222 2.062 -0.943", "H 0.312 -1.316 -2.016"], "intermediate 3": ["N 1.189 0.310 1.183", "Si 1.048 2.082 0.414", "F 2.028 2.640 1.721", "F 2.467 1.745 -0.473", "N -0.530 2.373 1.691", "Si -1.798 3.422 0.999", "Si -0.036 2.873 3.336", "O 0.833 3.680 -0.203", "C -0.904 -2.689 -2.610", "N 0.387 -2.845 -1.864", "C 0.108 -2.906 -0.392", "C 1.278 -1.675 -2.159", "C 1.066 -4.109 -2.297", "O -2.377 0.031 -0.231", "O -1.364 -0.164 2.186", "O -0.013 1.395 -0.766", "H 0.310 -0.023 1.643", "H 1.937 0.266 1.878", "H -3.069 3.050 1.671", "H -1.491 4.827 1.351", "H -1.973 3.264 -0.452", "H 0.798 1.827 3.959", "H -1.290 2.991 4.129", "H 0.608 4.200 3.329", "H 1.363 4.341 0.261", "H -0.682 -2.648 -3.683", "H -1.385 -1.761 -2.281", "H -1.542 -3.552 -2.384", "H 1.062 -3.002 0.140", "H -0.530 -3.776 -0.196", "H -0.404 -1.984 -0.095", "H 2.219 -1.810 -1.613", "H 0.776 -0.759 -1.827", "H 1.464 -1.644 -3.239", "H 2.005 -4.208 -1.740", "H 0.401 -4.954 -2.080", "H 1.265 -4.046 -3.374", "H -1.580 0.515 -0.543", "H -2.141 -0.114 0.734", "H -0.968 1.402 1.859", "H -1.778 -0.200 3.059", "H -0.180 2.003 -1.499", "H 1.425 -0.365 0.454"], "saddle 4": ["N -0.045 -2.848 0.192", "Si -0.425 -1.301 -0.852", "F 0.422 -0.423 0.324", "F 0.918 -1.519 -1.816", "N -2.240 -0.990 0.911", "Si -3.689 -0.398 0.134", "Si -1.584 -0.086 2.261", "O -1.069 0.119 -1.532", "C 3.423 3.719 -0.557", "N 2.546 2.513 -0.404", "C 1.259 2.911 0.255", "C 3.241 1.490 0.444", "C 2.260 1.930 -1.755", "O -2.869 -4.575 -0.794", "O -2.244 -3.673 1.593", "O -1.533 -2.281 -1.699", "H -0.854 -3.196 0.793", "H 0.755 -2.698 0.812", "H -4.888 -0.716 0.958", "H -3.601 1.078 0.021", "H -3.902 -0.997 -1.201", "H -0.478 -0.843 2.887", "H -2.627 0.117 3.308", "H -1.150 1.259 1.827", "H -0.726 0.935 -1.144", "H 4.359 3.410 -1.037", "H 3.623 4.133 0.439", "H 2.898 4.454 -1.178", "H 0.642 2.015 0.379", "H 0.753 3.644 -0.385", "H 1.491 3.351 1.232", "H 2.580 0.622 0.547", "H 3.448 1.934 1.425", "H 4.178 1.206 -0.052", "H 1.629 1.045 -1.628", "H 1.742 2.686 -2.357", "H 3.213 1.656 -2.224", "H -2.431 -3.819 -1.239", "H -2.686 -4.366 0.172", "H -2.352 -1.992 1.221", "H -2.087 -4.105 2.444", "H -2.102 -1.778 -2.299", "H 0.203 -3.627 -0.424"], "the products' complex": ["N -1.882 -0.988 -0.526", "Si -2.360 -1.259 1.116", "F -3.897 -0.434 0.788", "F -0.891 -2.039 1.472", "N -1.055 1.944 -0.617", "Si -0.723 2.861 0.815", "Si -0.493 2.305 -2.216", "O -1.992 -0.082 2.272", "C 2.062 -2.465 -0.065", "N 2.451 -1.118 -0.597", "C 1.943 -0.969 -2.000", "C 3.944 -0.987 -0.592", "C 1.850 -0.049 0.267", "O 0.312 0.160 3.717", "O -4.040 1.891 -0.673", "O -3.206 -2.612 1.646", "H -2.591 -0.820 -1.234", "H -1.114 -1.537 -0.904", "H -1.905 2.916 1.710", "H 0.421 2.327 1.597", "H -0.383 4.239 0.375", "H -0.974 3.650 -2.624", "H 0.990 2.311 -2.342", "H -1.034 1.276 -3.137", "H -2.665 0.605 2.377", "H 2.502 -3.233 -0.712", "H 2.448 -2.557 0.957", "H 0.969 -2.535 -0.062", "H 2.375 -1.768 -2.613", "H 2.247 0.013 -2.378", "H 0.850 -1.048 -1.985", "H 4.364 -1.772 -1.231", "H 4.208 0.004 -0.978", "H 4.299 -1.103 0.439", "H 2.124 0.928 -0.147", "H 0.764 -0.174 0.264", "H 2.244 -0.161 1.284", "H 0.912 0.666 3.151", "H -0.512 0.071 3.179", "H -1.239 0.930 -0.480", "H -3.077 2.054 -0.741", "H -4.166 -2.507 1.584", "H -4.081 1.063 -0.153"], "saddle 5": ["N 0.555 -2.003 2.956", "Si -0.511 -0.902 2.285", "F 0.254 0.428 1.784", "F -1.378 -0.328 3.532", "N -1.683 -1.369 1.132", "Si -3.193 -0.479 1.012", "Si -1.562 -2.798 0.119", "O 2.840 0.586 0.240", "C -0.304 0.709 -1.872", "N -0.666 2.164 -1.865", "C -0.369 2.747 -0.516", "C 0.137 2.881 -2.909", "C -2.126 2.319 -2.166", "O 4.486 -0.975 1.463", "O 3.023 -3.046 1.539", "O 1.228 -1.707 -0.086", "H 0.293 -2.503 3.802", "H 1.329 -2.448 2.461", "H -4.217 -0.998 1.952", "H -2.948 0.953 1.299", "H -3.702 -0.629 -0.373", "H -2.906 -3.439 0.145", "H -1.275 -2.465 -1.294", "H -0.577 -3.757 0.655", "H 3.508 0.013 0.774", "H -0.557 0.292 -2.853", "H -0.870 0.204 -1.083", "H 0.769 0.618 -1.679", "H -0.629 3.812 -0.534", "H -0.969 2.216 0.231", "H 0.699 2.615 -0.308", "H 1.200 2.765 -2.669", "H -0.145 3.941 -2.898", "H -0.086 2.436 -3.885", "H -2.699 1.786 -1.400", "H -2.325 1.893 -3.156", "H -2.373 3.388 -2.152", "H 2.239 0.962 0.899", "H 4.737 -0.678 2.350", "H 3.669 -2.223 1.540", "H 3.541 -3.801 1.224", "H 1.726 -0.860 -0.083", "H 1.840 -2.318 0.384"], "intermediate 4": ["N 1.312 -1.117 1.388", "Si 2.324 -0.715 0.073", "F 3.911 -0.354 0.336", "F 2.727 -2.358 -0.181", "N 1.811 -0.499 -1.588", "Si 1.825 1.071 -2.339", "Si 1.402 -1.908 -2.526", "O 3.436 2.556 1.954", "C -2.056 -2.344 -0.122", "N -2.610 -0.951 -0.098", "C -3.992 -0.953 -0.678", "C -2.663 -0.461 1.318", "C -1.727 -0.050 -0.908", "O 1.336 3.680 2.785", "O -0.109 2.234 1.289", "O 2.017 1.110 0.388", "H 1.058 -2.079 1.584", "H 0.734 -0.447 1.884", "H 0.679 1.934 -1.959", "H 1.726 0.852 -3.808", "H 3.087 1.812 -2.102", "H 0.595 -1.465 -3.693", "H 0.572 -2.864 -1.761", "H 2.584 -2.630 -3.066", "H 2.598 3.066 2.343", "H -1.042 -2.319 0.293", "H -2.032 -2.691 -1.161", "H -2.706 -2.987 0.483", "H -4.622 -1.616 -0.074", "H -4.381 0.072 -0.653", "H -3.935 -1.315 -1.711", "H -3.057 0.562 1.318", "H -1.648 -0.481 1.730", "H -3.320 -1.126 1.891", "H -1.704 -0.421 -1.939", "H -0.722 -0.072 -0.477", "H -2.138 0.965 -0.874", "H 3.971 3.223 1.500", "H 1.206 3.509 3.729", "H -0.661 1.647 1.825", "H 0.426 2.831 1.966", "H 1.102 1.460 0.682", "H 2.685 1.638 0.958"], "saddle 6": ["N 0.213 1.223 -1.842", "Si -0.192 -0.424 -2.033", "F 0.622 -1.623 -1.238", "F 0.895 -0.571 -3.353", "N -1.536 -1.019 -2.993", "Si -1.366 -1.040 -4.726", "Si -2.990 -1.587 -2.226", "O -1.267 -0.341 -0.530", "C 1.009 1.168 1.997", "N 2.395 0.631 1.799", "C 2.987 1.225 0.556", "C 2.339 -0.860 1.658", "C 3.245 0.990 2.980", "O -2.317 0.239 2.778", "O -2.395 1.679 0.641", "O -1.206 -1.609 1.612", "H 0.818 1.706 -2.497", "H -0.132 1.821 -1.100", "H -2.712 -1.264 -5.316", "H -0.875 0.254 -5.260", "H -0.490 -2.127 -5.235", "H -3.805 -2.267 -3.269", "H -3.840 -0.510 -1.658", "H -2.731 -2.596 -1.170", "H -1.178 -0.956 0.326", "H 0.596 0.735 2.915", "H 0.399 0.882 1.136", "H 1.067 2.259 2.080", "H 2.340 0.971 -0.291", "H 3.037 2.313 0.681", "H 3.992 0.810 0.417", "H 1.730 -1.104 0.780", "H 3.362 -1.234 1.532", "H 1.887 -1.278 2.565", "H 4.255 0.598 2.813", "H 3.269 2.082 3.072", "H 2.803 0.540 3.876", "H -3.198 -0.029 3.078", "H -2.440 1.152 1.525", "H -3.314 1.836 0.380", "H -1.724 0.503 -0.213", "H -1.748 -0.807 2.189", "H -1.804 -2.368 1.565"]}, "run_times": ["search by a learned potential (OrbMol-v2) plus a model of solvation (43 atoms): 1,379 s on 32 vCPUs (Intel Xeon).", "convergence of saddles, with the descents to their ends, by B3LYP-D4 in C-PCM water, in PySCF, 10 runs (43 atoms): 1,626 to 5,246 s each on 16 vCPUs (AMD EPYC, Intel Xeon).", "relaxation of the lowest candidates by B3LYP-D4 in C-PCM water, in PySCF, 6 runs (43 atoms): 1,197 to 2,440 s each on 16 vCPUs (AMD EPYC).", "vibrations by B3LYP-D4 in C-PCM water, in PySCF, 26 runs (43 atoms): 957 to 2,009 s each on 32 vCPUs (AMD EPYC, Intel Xeon).", "def2-TZVPD single points in PySCF, in four functionals in SMD water, and in ωB97M-V also in C-PCM and a vacuum, 17 runs (43 atoms): 893 to 1,324 s each on 16 vCPUs (AMD EPYC, Intel Xeon).", "search by a learned potential (OrbMol-v2) plus a model of solvation, 2 runs (15 to 28 atoms): 185 to 2,044 s each on 16 vCPUs (AMD EPYC).", "relaxation of the lowest candidates by B3LYP-D4 in C-PCM water, in PySCF, 4 runs (3 to 15 atoms): 17 to 172 s each on 4 vCPUs (AMD EPYC).", "vibrations by B3LYP-D4 in C-PCM water, in PySCF, 2 runs (15 to 28 atoms): 190 to 659 s each on 16 vCPUs (AMD EPYC).", "relaxation of the lowest candidates by B3LYP-D4 in C-PCM water, in PySCF (28 atoms): 419 s on 8 vCPUs (AMD EPYC).", "search by a learned potential (OrbMol-v2) plus a model of solvation, 3 runs (3 to 10 atoms): 10 to 170 s each on 4 vCPUs (AMD EPYC).", "vibrations by B3LYP-D4 in C-PCM water, in PySCF, 3 runs (3 to 10 atoms): 7 to 86 s each on 4 vCPUs (AMD EPYC).", "def2-TZVPD single points in PySCF, in four functionals in SMD water, and in ωB97M-V also in C-PCM and a vacuum, 5 runs (3 to 28 atoms): 18 to 758 s each on 4 vCPUs (AMD EPYC)."]}